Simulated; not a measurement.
{"formula": "NaV3(PO4)3", "space_group": "Ima2", "property": "band gap", "method": {"name": "HSE06, without phonons or spin–orbit coupling", "program": "dft", "known_error": "In our tests on seven magnetic oxides of Ti or V, HSE06's gap was 0.9 to 2.2 eV wider than the measured one."}, "notes": ["Those differ slightly, which adds to the error of any difference between the runs, and can by itself fail a check.", "HSE06 can hold up moments and open a false gap in a compound that is really a metal, as many with one d electron or a mixed valence are.", "Coordinates of k are in the reciprocal axes of the conventional cell.", "The remaining notes are on the crystal's structure and ground state.", "r²SCAN+U can choose the wrong magnetic order, or give one to a crystal that really has none.", "With a U, an order of the d orbitals can distort a crystal far more than it really does."], "values": {"band_gap_eV": 0.24, "gap_type": "indirect, but nearly direct", "valence_top_at": "zone-boundary point k = (0.5, 0, 0.5)", "conduction_bottom_at": "zone-boundary point k = (0.5, 0.5, 0)", "least_direct_gap_eV": 0.26, "least_direct_gap_at": "zone-boundary point k = (0.5, 0.5, 0)", "sizes_of_the_largest_moments_within_atomic_spheres_μB": {"V": 1.86}}, "structure": {"cell": {"a": 13.248, "b": 6.438, "c": 10.543}, "sites": [["Na", "4b", 0.25, 0.1025, 0], ["V", "4a", 0, 0, 0.4838], ["V", "8c", 0.1336, 0.7455, 0.7314], ["P", "4b", 0.25, 0.5814, 0.9818], ["P", "8c", 0.0726, 0.2473, 0.7342], ["O", "4b", 0.25, 0.7227, 0.8604], ["O", "4b", 0.25, 0.736, 0.0957], ["O", "8c", 0.0048, 0.7097, 0.8443], ["O", "8c", 0.0081, 0.707, 0.1251], ["O", "8c", 0.1353, 0.0586, 0.7644], ["O", "8c", 0.135, 0.0649, 0.1973], ["O", "8c", 0.1553, 0.0512, 0.4834]], "relaxed_in": "r²SCAN+U (U = 1 eV on V)", "starting_structure": "a measured one from the Crystallography Open Database"}, "ground_state": {"method": "r²SCAN+U", "program": "dft", "energy_above_hull_meV_per_atom": 0, "band_gap_eV": 0.08, "magnetic_order": "antiferromagnetic"}, "notes_on_the_results": {"notes": ["The remaining notes are on the crystal's structure and ground state.", "The crystal's relaxation began in space group Imma with 38 atoms in the primitive cell, and didn't keep that symmetry.", "Against the structure on which the magnetic orders were first compared, the lowest one's relaxation shifts atoms by up to 0.18 Å."]}, "run_times": {"this_property": ["HSE06 single point (38 atoms, 24 k-points, spin-polarised): 3.3 min on 16 vCPUs (AMD EPYC).", "PBEsol+U single point, 2 runs (38 atoms, 16 k-points, spin-polarised): 35 to 84 s each on 4 vCPUs (AMD EPYC).", "PBEsol+U search for the lowest filling of the orbitals (38 atoms, 16 k-points, spin-polarised, light settings): 2.0 min on 16 vCPUs (AMD EPYC).", "HSE06 single point (38 atoms, 24 k-points, spin-polarised): 9.4 min on 32 vCPUs (AMD EPYC).", "HSE06 single point with band energies (38 atoms, 24 k-points, bands at 5 k-points, spin-polarised): 4.6 min on 16 vCPUs (AMD EPYC).", "Together these used 7.8 vCPU-hours."]}}